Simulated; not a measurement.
{"formula": "ScTiIrZn", "space_group": "F-43m", "property": "plasma frequency and Fermi velocity", "method": {"name": "r²SCAN", "program": "The DFT code and BoltzTraP2 26.3.1", "known_error": "In our tests on 28 metals, its plasma frequencies missed the measured ones by 13% in the median and were mostly too high, most of all in the magnets Fe and FeSn, at 1.7 and 2.6 times the measured."}, "notes": ["BoltzTraP2 interpolated the bands from 120 irreducible k-points. The sums over the Fermi surface are at 300 K, without spin–orbit coupling. The plasma frequency is Drude's, unscreened. All electrons are taken to have one mean free path λ, which isn't calculated. Correlations that make electrons heavier are left out."], "values": {"plasma_frequency_eV": 2.34, "rms_fermi_velocity_1e5_m_per_s": 2.59, "resistivity_times_mean_free_path_1e-16_ohm_m2": 24.9}, "structure": {"cell": {"a": 6.372}, "sites": [["Sc", "4a", 0, 0, 0], ["Ti", "4b", 0.5, 0.5, 0.5], ["Ir", "4c", 0.25, 0.25, 0.25], ["Zn", "4d", 0.75, 0.75, 0.75]], "relaxed_in": "r²SCAN", "starting_structure": "a calculated one from the Alexandria database"}, "ground_state": {"method": "r²SCAN", "program": "dft", "energy_above_hull_meV_per_atom": 72, "magnetic_order": "none"}, "notes_on_the_results": {"notes": ["On their own k-mesh, these sums have 0.50 states per eV and atom at the Fermi level."]}, "run_times": {"this_property": ["r²SCAN single point with band energies, 3 runs (4 atoms, 9×9×9 k-mesh): from 7 s (bands at 47 k-points) to 11 s (bands at 320 k-points) on 4 vCPUs (AMD EPYC), summing to 28 s.", "BoltzTraP2, band interpolation and Boltzmann transport, 2 runs (4 atoms, 4 bands): 4 s (47 irreducible k-points) and 4 s (120 irreducible k-points) on 4 vCPUs (Intel Xeon).", "Together these used 2.4 vCPU-minutes."]}}